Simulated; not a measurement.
{"formula": "Na2AgMnF8", "space_group": "Cmmm", "property": "effective masses", "method": {"name": "r²SCAN+U without spin–orbit coupling or phonons, as the bare bands' conductivity masses, averaged over each edge's carriers at 300 K", "program": "The DFT code and BoltzTraP2 26.3.1"}, "notes": ["A carrier's mass is the harmonic mean over directions.", "The distance to the next band is the least at one k-point, among the states within 0.1 eV of the edge.", "The masses are averaged over magnetic domains.", "The moments are held in their order, which a real crystal may have lost at 300 K. Another order, even of nearly the same energy, can halve or double a heavy mass.", "Values are capped at 50 mₑ. A heavier mass is only rough, and the interpolation's noise can make it far too light.", "These masses can depend strongly on the U, and with the same U two codes differed by a quarter in one of our tests. Real carriers in such a crystal may hop as small polarons, which are left out.", "The remaining notes are on the crystal's structure and ground state.", "r²SCAN+U can choose the wrong magnetic order, or give one to a crystal that really has none."], "caution": "Some of these results are doubtful; see the notes after them.", "values": {"electron_mass_mₑ": 12, "electron_masses_by_direction_mₑ": {"along c": 5.6, "along a": 27, "along b": 30}, "electron_density_of_states_mass_mₑ": 8.6, "effective_density_of_conduction_states_at_300_K_per_cm3": 6.3e+20, "distance_to_the_next_conduction_band_of_its_spin_eV": 1.02, "hole_mass_mₑ": 3.6, "hole_masses_by_direction_mₑ": {"along c": 1.5, "along a": 7.1, "along b": "over 50"}, "hole_density_of_states_mass_mₑ": 6.2, "effective_density_of_valence_states_at_300_K_per_cm3": 3.8e+20, "distance_to_the_next_valence_band_of_its_spin_eV": 0.6}, "structure": {"cell": {"a": 6.767, "b": 7.045, "c": 6.78}, "sites": [["Na", "4k", 0, 0, 0.2565], ["Ag", "2b", 0.5, 0, 0], ["Mn", "2c", 0.5, 0, 0.5], ["F", "4g", 0.2046, 0, 0], ["F", "4h", 0.2334, 0, 0.5], ["F", "8n", 0, 0.3234, 0.3044]], "relaxed_in": "r²SCAN+U (U = 1.7 eV on Mn)", "starting_structure": "a calculated one from the Alexandria database"}, "ground_state": {"method": "r²SCAN+U", "program": "dft", "energy_above_hull_meV_per_atom": 28, "magnetic_order": "antiferromagnetic"}, "notes_on_the_results": {"notes": ["Holes: 1.48 mₑ along c, 7.14 along a and 83 along b, with a harmonic mean of 3.62. Their density-of-states mass, with all bands and valleys, is 6.16 mₑ. At the edge's own wavevector, the next band of its spin lies 0.73 eV lower. Among the states within 0.1 eV of the edge, that vertical distance falls to about 0.60 eV.", "The gap of these bands, 1.19 eV, is well under HSE06's, 2.88, but HSE06 can overstate the gaps of such compounds, so either may be the nearer.", "The magnetic cell is twice as large as the crystal's primitive cell. That folds the bands, so the next band can be the same one, brought from another wavevector.", "The remaining notes are on the crystal's structure and ground state.", "In rougher runs, whose k-points may differ, another magnetic order lies only 2.9 meV per Ag or Mn atom above the one that is given, and has a gap in r²SCAN+U that is about 0.3 eV narrower.", "The crystal has moments on Ag, which has no U, and in our tests on such compounds the gap in r²SCAN+U was typically a third of HSE06's."], "on_the_method": {"known_error": "We have no test on magnets or on bands as narrow as its electrons' and holes', whose masses depend strongly on the functional and the U, and whose real carriers often hop as small polarons."}}, "run_times": {"this_property": ["r²SCAN+U single point with band energies, 5 runs (24 atoms, 120 k-points, spin-polarised): from 28 s (bands at 57 k-points) to 69 s (bands at 320 k-points) on 16 vCPUs, summing to 4.0 min.", "BoltzTraP2, band interpolation and Boltzmann transport (24 atoms, 4 bands, 562 irreducible k-points): 4 s on 4 vCPUs (AMD EPYC).", "Together these used 64 vCPU-minutes."]}}